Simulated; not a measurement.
{"formula": "K5CuO2(CO3)", "space_group": "Aem2", "property": "relaxed structure and formation energy", "method": {"name": "r²SCAN", "program": "dft", "known_error": "On oxides and halides in our tests, it missed measured formation enthalpies by 0.07 eV per atom and volumes by 1% on average. Its competing phases and elements may have used any of our builds. Put on one zero, their energies agreed within 0.13 meV per atom in nine of ten, but about one magnetic run in fifty ended in another state."}, "notes": ["The hull is built from a list of measured and predicted phases of these elements, in the same method. Most of those were relaxed by a learned potential and then loosely by DFT, which in a few left the potential's cell as it was.", "In our tests the cohesive energies of 22 transition metals missed by 0.4 eV per atom on average, and a compound carries its elements' errors in proportion.", "A label such as K1 counts that element's sites, in the structure's order.", "The formation energy is relative to bcc K, fcc Cu, graphite and O₂ molecules.", "Our list of phases has no other structure of this formula, so none was compared.", "r²SCAN binds monovalent Cu in oxides too weakly against divalent Cu and the metal, by about 0.1 eV for each Cu atom in our test against measurement. So it makes Cu₂O unstable against CuO and Cu, though the real one is stable.", "r²SCAN puts Cu's and Ag's filled d levels too high, so such a compound's gap is typically 0.8 to 1.5 eV too narrow, and can close."], "values": {"formation_energy_eV_per_atom": -1.535, "energy_above_hull_meV_per_atom": 18, "cohesive_energy_eV_per_atom": 4.03, "band_gap_eV": 1.44, "gap_is_direct": false, "least_direct_gap_eV": 1.49, "density_g_per_cm3": 2.4, "volume_Å3_per_atom": 20.23, "magnetic_order": "none", "dimensions_of_bonding": 3, "is_polar": true, "nearest_neighbours_Å": {"C–O": 1.29, "Cu–O": 1.78, "K–O": 2.54}, "neighbours": {"K1": "8 O at 2.66 to 3.22 Å", "K2": "5 O (1 at 2.54, 2 at 2.78 and 2 at 2.88 Å)", "K3": "5 O (2 at 2.61, 2 at 3.05 and 1 at 3.34 Å) and 1 C at 2.89 Å", "K4": "5 O at 2.64 to 2.94 Å", "Cu": "2 O at 1.78 Å (180° apart)", "C": "3 O at 1.29 Å and 1 K at 2.89 Å", "O1 and O2": "1 C at 1.29 Å and 6 K at 2.54 to 3.34 Å", "O3": "1 Cu at 1.78 Å and 5 K at 2.61 to 2.88 Å"}, "shortest_distances_of_other_pairs_Å": {"K–K": 3.36, "K–Cu": 3.37}, "lowest_mixture_of_other_formulas": [{"formula": "K2CO3", "space_group": "P2_1/c", "share_of_atoms": 0.5, "formation_energy_eV_per_atom": -1.914, "structure_is_from": "the Materials Project"}, {"formula": "K3CuO2", "space_group": "P4_12_12", "share_of_atoms": 0.5, "formation_energy_eV_per_atom": -1.193, "structure_is_from": "the Materials Project"}], "energy_above_that_mixture_meV_per_atom": 18}, "structure": {"cell": {"a": 8.848, "b": 10.605, "c": 10.351}, "sites": [["K", "4a", 0, 0, 0], ["K", "4c", 0.2674, 0.25, 0.0587], ["K", "4c", 0.2819, 0.25, 0.4328], ["K", "8d", 0.247, 0.0497, 0.7587], ["Cu", "4b", 0.5, 0, 0.0079], ["C", "4c", 0.0121, 0.25, 0.2757], ["O", "4c", 0.0877, 0.25, 0.8669], ["O", "8d", 0.0631, 0.1445, 0.2319], ["O", "8d", 0.2994, 0.0153, 0.5073]], "relaxed_in": "r²SCAN", "before_relaxation": {"source": "a calculated one from the Alexandria database", "space_group": "Aem2", "cell": {"a": 8.952, "b": 10.836, "c": 10.501}, "sites": [["K", "4a", 0, 0, 0], ["K", "4c", 0.2667, 0.25, 0.0541], ["K", "4c", 0.2865, 0.25, 0.433], ["K", "8d", 0.2506, 0.0466, 0.7568], ["Cu", "4b", 0.5, 0, 0.0061], ["C", "4c", 0.0108, 0.25, 0.2718], ["O", "4c", 0.0981, 0.25, 0.8546], ["O", "8d", 0.066, 0.1457, 0.2317], ["O", "8d", 0.299, 0.0171, 0.5056]]}}, "notes_on_the_results": {"notes": ["DFT reaches this structure both by itself and after a learned potential has taken the relaxation's first steps. No distortion of lower symmetry was looked for, except any that an order of spins or orbitals brings, so the crystal may be unstable against one.", "No moments survive from a start with parallel spins.", "The band gap is indirect, from the zone-boundary point k = (0.5, 1, 0) to Γ. The least direct gap lies at Γ. Here k is in the reciprocal axes of the conventional cell."]}, "run_times": {"relaxation_and_ground_state": ["The learned potential PET-MAD, first guess at the structure, which DFT may not use (24 atoms): 13 s on 4 vCPUs (Intel Xeon).", "r²SCAN single point, 2 runs (24 atoms, 3×3×3 k-mesh, spin-polarised): 57 to 59 s each on 4 vCPUs (Intel Xeon).", "r²SCAN single point (24 atoms, 96 k-points): 25 s on 16 vCPUs (Intel Xeon).", "r²SCAN relaxation, 2 runs (24 atoms): 13 s (16 k-points, 6 steps) and 16 s (3×3×3 k-mesh, 5 steps) on 16 vCPUs (Intel Xeon).", "r²SCAN single point with band energies, 2 runs (24 atoms, 3×3×3 k-mesh): 18 s (bands at 15 k-points) and 27 s (bands at 42 k-points) on 16 vCPUs (Intel Xeon).", "Together these used 35 vCPU-minutes."]}}